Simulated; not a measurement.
{"formula": "SrRhIr", "space_group": "Imma", "property": "orbital make-up of the electronic states", "method": {"name": "r²SCAN, with Löwdin's projections of the states", "program": "our DFT code", "known_error": "In our tests on 61 crystals, our DFT code and VASP agreed within 0.05 eV on a centre and 1 point on a share nine times in ten, but another choice of orbitals often changes a share by 10 to 60% of itself, and typically moves a centre by 0.1 eV, or by 0.3 for an early metal's d and 0.7 for a metal's p."}, "notes": ["Our DFT code projects the states on free atoms' orbitals, made orthogonal by Löwdin's method, and our own script averages over energy, so counts and shares are approximate.", "A shell's centre is the mean energy of the middle 80% of its filled states, over all its element's atoms, and its marks are the means around their 10% and 90% points. Its count includes its share of the bonds, so a formally empty shell has one too.", "Energies are from the Fermi level, and states are counted down to −12 eV. A shell may have gaps between its marks, so its centre is a mean and needn't be a level. Weight in a distant band can pull a mark far out, and the centre too.", "Densities of states are of both spins, and are converged to about 5%, except beside narrow peaks and in dips. Those at the Fermi level are averaged over about 0.1 eV, so beside a steep edge they take in its tail.", "The rest of the states lies in shells that aren't named, such as most elements' outer s, or in no orbital, as between the atoms. Most metals' empty p shells aren't projected on, so their neighbours' counts and shares take in part of that weight.", "The empty d shell of Sr is projected on for the shares, and not for the counts.", "The d shell of Sr is wide enough to take in part of the neighbours' states, so its weight at the Fermi level can be too high.", "These states are calculated without spin–orbit coupling, which would split Ir 5d."], "structure": {"cell": {"a": 5.288, "b": 5.53, "c": 7.788}, "sites": [["Sr", "4e", 0, 0.25, 0.6239], ["Rh", "4a", 0, 0, 0], ["Ir", "4c", 0.25, 0.25, 0.25]], "relaxed_in": "r²SCAN", "starting_structure": "a calculated one from the Alexandria database"}, "values": {"filled_shells": {"Rh 4d": {"electrons_per_atom": 8.5, "centre_eV": -1.95, "lower_mark_eV": -3.9, "upper_mark_eV": -0.5}, "Ir 5d": {"electrons_per_atom": 8.1, "centre_eV": -2.41, "lower_mark_eV": -4.3, "upper_mark_eV": -0.4}}, "states_at_the_fermi_level_per_eV_per_atom": 0.93, "mean_states_per_eV_per_atom_in_ranges_from_the_fermi_level": {"−1.5 to 0 eV": 1.46, "−0.3 to 0 eV": 1.08, "0 to 0.3 eV": 0.74, "0 to 1.5 eV": 0.54}, "shares_at_the_fermi_level_percent": {"Ir 5d": 45, "Rh 4d": 45, "Sr 4d": 4, "the rest": 5}, "states_at_the_fermi_level_per_eV_per_atom_of_its_element": {"Sr 4d": 0.12, "Rh 4d": 1.25, "Ir 5d": 1.26}}, "ground_state": {"method": "r²SCAN", "program": "our DFT code", "energy_above_hull_meV_per_atom": 16, "magnetic_order": "none"}, "notes_on_the_results": {"notes": ["Within 1.5 eV of the Fermi level the density of states, per eV and atom and averaged over about 0.1 eV, is highest (2.20) at −0.60 eV. Within 1.5 eV of the Fermi level it is lowest (0.35) at +1.00 eV."]}, "run_times": {"this_property": ["Our DFT code, r²SCAN single point with density of states, 2 runs (6 atoms, 9×9×9 k-mesh, 17×17×17 k-mesh for the density of states): 24 to 26 s each on 16 vCPUs (AMD EPYC).", "Of these, the runs added for the analysis of the shells (methods run: r²SCAN) used 6.9 vCPU-minutes.", "Of these, the runs added for the analysis of the Fermi level (methods run: r²SCAN) used 6.4 vCPU-minutes.", "A calculation may also rest on runs that weren't added for it."]}}